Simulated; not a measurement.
{"formula": "Sc2FeSn2", "space_group": "C2/m", "property": "altermagnetism and spin splitting", "method": {"name": "r²SCAN", "program": "dft", "known_error": "Its classing of a given order agreed with a second analysis for all 137 antiferromagnets in our tests, so it is as sure as the calculated order and structure."}, "notes": ["The values leave out spin–orbit coupling.", "The remaining notes are on the crystal's structure and ground state.", "r²SCAN puts the magnetic metals Cr, Fe and Co too low in energy beside many of their compounds, so one that has been made can seem unstable, most of all where that element is among its competing phases.", "r²SCAN can give a metal moments that are too large, or that the real one lacks, and can choose the wrong order."], "structure": {"cell": {"a": 10.645, "b": 4.318, "c": 10.378, "beta": 116.73}, "sites": [["Sc", "4i", 0.0219, 0, 0.3414], ["Sc", "4i", 0.1759, 0, 0.1024], ["Fe", "4i", 0.2913, 0, 0.6426], ["Sn", "4i", 0.35, 0, 0.416], ["Sn", "4i", 0.4675, 0, 0.1225]], "relaxed_in": "r²SCAN", "starting_structure": "a calculated one from the Open Quantum Materials Database"}, "values": {"is_altermagnet": false, "largest_spin_moment_within_a_sphere_μB": 2.55}, "ground_state": {"method": "r²SCAN", "program": "dft", "energy_above_hull_meV_per_atom": 137, "magnetic_order": "antiferromagnetic"}, "notes_on_the_results": {"notes": ["In the calculated order, spins are parallel out to 6.35 Å, and opposed in all of the Fe–Fe pairs at 6.72 Å and in none at 7.02 Å. The real crystal's pattern can be another.", "It isn't an altermagnet, since a translation takes one spin's atoms to the other's, which makes the two spins' bands the same at every k-point. None of the orders that were searched is one."]}}